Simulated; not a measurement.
{"formula": "Pd3Bi2Se2", "space_group": "C2/m", "property": "Seebeck coefficient against doping and temperature", "of": {"carriers": "holes"}, "method": {"name": "Boltzmann equation at a constant relaxation time, on HSE06's bands with spin–orbit coupling, as our own script fitted them to its levels and r²SCAN's", "program": "The DFT code and BoltzTraP2 26.3.1", "known_error": "In our tests on five undoped semimetals at 300 K, it had the wrong sign in two, and missed the measured coefficients by 8 to 79 μV/K, while it gave another, Fe₂VAl, a false gap of about 1 eV. In later tests with the DFT code on ScAs and WSi₂, whose bands overlap by over 1 eV, it had the right signs, and missed their small coefficients by up to 7 μV/K. Our only test on a doped crystal whose bands overlap by over 0.1 eV in r²SCAN was Cu₃SbSe₄, which is really a semiconductor, and there it missed measured coefficients by up to 370 μV/K."}, "notes": ["Each mass is that of one parabolic band with as many holes and the same conductivity or Seebeck coefficient. Those are of the holes alone, and count the undoped crystal's own among them.", "The values without an axis are for grains of all orientations side by side. In so low a symmetry the axes are the conductivity's principal ones, which are found anew at each doping and temperature.", "While one sign of carrier conducts, the coefficient depends on how the relaxation time changes with energy, and not on its length. The second set of values has scattering in proportion to the density of states, which in doped crystals missed measurements by more, nearly always falling short, and sometimes had the wrong sign. Among undoped semimetals it had the measured sign in CoSi, NbP, NbAs, TaAs and ScAs, but on r²SCAN's bands not in Fe₂VAl.", "Doping only moves the Fermi level in the static crystal's bands, which is crude at 10²¹ per cm³. Phonon drag and polarons are left out, and whether the crystal can be so doped or so heated isn't calculated."], "caution": "Some of these results are doubtful; see the notes after them.", "values": {"net_doping_per_cm3": [1e+18, 1e+19, 1e+20, 1e+21], "seebeck_coefficient_microvolt_per_K": {"300 K": [-5, -5, -5, -8], "600 K": [-8, -8, -8, -13], "900 K": [-10, -10, -10, -16]}, "seebeck_coefficient_with_scattering_by_density_of_states_microvolt_per_K": {"300 K": [-2, -2, -2, -4], "600 K": [-4, -5, -5, -10], "900 K": [-6, -6, -7, -13]}, "seebeck_coefficient_by_axis_microvolt_per_K": {"best conducting": {"300 K": [-4, -4, -5, -9], "600 K": [-8, -8, -9, -17], "900 K": [-11, -11, -12, -21]}, "second": {"300 K": [-7, -7, -7, -12], "600 K": [-11, -12, -12, -19], "900 K": [-15, -15, -16, -23]}, "third": {"300 K": [-2, -2, -2, 0], "600 K": [-2, -2, -2, 0], "900 K": [-1, -1, -1, 2]}}, "conductivity_over_relaxation_time_1e18_per_ohm_m_s": {"300 K": [200, 200, 200, 180], "600 K": [190, 190, 190, 180], "900 K": [190, 190, 190, 180]}, "conductivity_over_relaxation_time_by_axis_1e18_per_ohm_m_s": {"best conducting": {"300 K": [270, 270, 270, 250], "600 K": [270, 260, 260, 250], "900 K": [260, 260, 250, 240]}, "second": {"300 K": [190, 190, 190, 170], "600 K": [180, 180, 180, 170], "900 K": [180, 180, 180, 160]}, "third": {"300 K": [130, 130, 130, 130], "600 K": [130, 130, 130, 130], "900 K": [130, 130, 130, 130]}}, "undoped_seebeck_coefficient_microvolt_per_K": {"300 K": -5, "600 K": -8, "900 K": -10}, "undoped_seebeck_coefficient_with_scattering_by_density_of_states_microvolt_per_K": {"300 K": -2, "600 K": -4, "900 K": -6}, "undoped_seebeck_coefficient_by_axis_microvolt_per_K": {"best conducting": {"300 K": -4, "600 K": -8, "900 K": -11}, "second": {"300 K": -7, "600 K": -11, "900 K": -15}, "third": {"300 K": -2, "600 K": -2, "900 K": -1}}, "undoped_conductivity_over_relaxation_time_1e18_per_ohm_m_s": {"300 K": 200, "600 K": 190, "900 K": 190}, "undoped_conductivity_over_relaxation_time_by_axis_1e18_per_ohm_m_s": {"best conducting": {"300 K": 270, "600 K": 270, "900 K": 260}, "second": {"300 K": 190, "600 K": 180, "900 K": 180}, "third": {"300 K": 130, "600 K": 130, "900 K": 130}}, "undoped_carriers_of_each_sign_per_cm3": {"300 K": 1.4e+21, "600 K": 1.5e+21, "900 K": 1.5e+21}, "fermi_level_below_the_valence_band_top_eV": {"300 K": [1.12, 1.13, 1.13, 1.21], "600 K": [1.13, 1.13, 1.13, 1.21], "900 K": [1.13, 1.13, 1.14, 1.21]}, "conductivity_mass_in_electron_masses": {"300 K": [0.43, 0.43, 0.44, 0.51], "600 K": [0.45, 0.45, 0.46, 0.53], "900 K": [0.48, 0.49, 0.49, 0.57]}, "seebeck_mass_in_electron_masses": {"300 K": [0.6, 0.59, 0.58, 0.42], "600 K": [0.57, 0.57, 0.56, 0.47], "900 K": [0.55, 0.55, 0.55, 0.5]}, "overlap_of_these_bands_eV": 1.66}, "structure": {"cell": {"a": 11.885, "b": 8.524, "c": 8.476, "beta": 133.36}, "sites": [["Pd", "4e", 0.25, 0.25, 0], ["Pd", "4g", 0, 0.2143, 0], ["Pd", "4i", 0.4702, 0, 0.6887], ["Bi", "4i", 0.2502, 0, 0.2366], ["Bi", "4i", 0.2975, 0, 0.8149], ["Se", "8j", 0.0294, 0.211, 0.3176]], "relaxed_in": "r²SCAN", "starting_structure": "a calculated one from the Materials Project"}, "ground_state": {"method": "r²SCAN", "program": "dft", "energy_above_hull_meV_per_atom": 0, "magnetic_order": "none"}, "notes_on_the_results": {"notes": ["The bands are r²SCAN's, corrected by a fit to HSE06's own levels at 49 k-points. Near the edges the fit misses a point that is left out of it by about 16 meV, on average.", "The bands have an overlap of 1.66 eV, against an overlap of 1.32 eV in r²SCAN with spin–orbit coupling. A narrow gap or an overlap can change much with the method, and these results with it. HSE06 was made self-consistent on a thin k-mesh, which can widen a narrow gap by about 0.05 eV.", "Within 0.3 eV of their top, the valence bands have maxima at Γ (one valley).", "BoltzTraP2 interpolated the bands from 820 k-points that symmetry leaves distinct, and misses further points in and around the overlap by about 10 meV.", "If the real crystal has a gap, even HSE06 may leave it too narrow or closed, since the structure was relaxed without one, which can move the bonds that set it.", "The undoped crystal's own electrons and holes change the coefficient by 10 μV/K or more up to 10²¹ per cm³ at 300 K, up to 10²¹ at 600 K and up to 10²¹ at 900 K, and the second set's often at heavier doping and lower temperature too. Those values, of which some even have their sign reversed, hang on the overlap, and on giving electrons and holes the same relaxation time.", "The undoped values hang on the overlap, and the coefficient above all on the assumption that electrons and holes have the same relaxation time.", "No doping that was calculated gives the coefficient the carriers' own sign, so they have no power factor."]}, "run_times": {"this_property": ["r²SCAN+SOC single point with band energies, 18 runs (14 atoms, 180 k-points): from 44 s (bands at 7 k-points) to 1.7 min (bands at 67 k-points) on 16 vCPUs (AMD EPYC), summing to 23 min.", "Gaussian-process model of a hybrid's correction to the bands, 4 runs: 1 to 2 s each on 4 vCPUs (AMD EPYC), summing to 7 s.", "HSE06+SOC single point with band energies, 7 runs (14 atoms, 16 k-points, bands at 6 k-points, light settings): 96 s to 2.0 min each on 32 vCPUs, summing to 13 min.", "BoltzTraP2, band interpolation and Boltzmann transport (14 atoms, 16 bands, 820 irreducible k-points): 35 s on 4 vCPUs (AMD EPYC).", "BoltzTraP2, band interpolation and search for valleys (14 atoms, 16 bands, 820 irreducible k-points): 19 s on 4 vCPUs (AMD EPYC).", "Together these used 13 vCPU-hours."]}}